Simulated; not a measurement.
{"formula": "MgCo6As4", "space_group": "P-6m2", "property": "magnetic moments under pressure", "method": {"name": "r²SCAN, from cells of slightly less and more volume with the shape and atoms relaxed, at 0 K", "program": "dft", "known_error": "In our tests of r²SCAN on three strongly magnetic metals, the net moment's fall with pressure was within 12% of the measured one in two of them, but three times too small in YFe₂, and in 29 crystals whose d ln m/d ln V was 1 or more, another meta-GGA found no magnetic order in half, and typically differed by a factor of two in the rest."}, "notes": ["The remaining notes are on the crystal's structure and ground state.", "r²SCAN puts the magnetic metals Cr, Fe and Co too low in energy beside many of their compounds, so one that has been made can seem unstable, most of all where that element is among its competing phases.", "r²SCAN can give a metal moments that are too large, or that the real one lacks, and can choose the wrong order."], "values": {"log_moment_slope_with_log_volume": 3.57, "hydrostatic_bulk_modulus_GPa": 152}, "structure": {"cell": {"a": 6.817, "c": 3.51}, "sites": [["Mg", "1a", 0, 0, 0], ["Co", "3j", 0.5359, 0.4641, 0], ["Co", "3k", 0.2016, 0.7984, 0.5], ["As", "1c", "1/3", "2/3", 0], ["As", "3k", 0.8176, 0.1824, 0.5]], "relaxed_in": "r²SCAN", "starting_structure": "a calculated one, made by putting other elements into a structure from the Materials Project or the Crystallography Open Database and relaxing it with the learned potential PET-OMat"}, "ground_state": {"method": "r²SCAN", "program": "dft", "energy_above_hull_meV_per_atom": 67, "magnetic_order": "antiferromagnetic"}, "notes_on_the_results": {"notes": ["With 2% less and more volume (steps of 0.02 in ln V), and the shape and atoms relaxed, in the same magnetic order, the pressure changes by +3.21 and −2.88 GPa, which is a bulk modulus of 152 GPa. Each 1% of volume changes a by 0.29% and c by 0.41%.", "The integral of the spin density's size, which is 0.46 μB per atom, changes by −7.21% when squeezed and by +7.06% when stretched, so d ln m/d ln V is 3.57."]}, "run_times": {"this_property": ["r²SCAN relaxation in a fixed cell, 6 runs (22 atoms, 300 k-points, spin-polarised): from 57 s (1 step) to 2.0 min (4 steps) on 16 vCPUs (AMD EPYC), summing to 8.9 min."]}}